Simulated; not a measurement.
{"formula": "LaCuSi3", "space_group": "Cmmm", "property": "plasma frequency and Fermi velocity", "method": {"name": "r²SCAN", "program": "The DFT code and BoltzTraP2 26.3.1", "known_error": "In our tests on 28 metals, its plasma frequencies missed the measured ones by 13% in the median and were mostly too high, most of all in the magnets Fe and FeSn, at 1.7 and 2.6 times the measured."}, "notes": ["BoltzTraP2 interpolated the bands from 3565 irreducible k-points. The sums over the Fermi surface are at 300 K, without spin–orbit coupling. The plasma frequency is Drude's, unscreened. All electrons are taken to have one mean free path λ, which isn't calculated. Correlations that make electrons heavier are left out."], "structure": {"cell": {"a": 4.097, "b": 21.373, "c": 4.225}, "sites": [["La", "4i", 0, 0.1665, 0], ["Cu", "4j", 0, 0.3918, 0.5], ["Si", "4i", 0, 0.4455, 0], ["Si", "4j", 0, 0.0543, 0.5], ["Si", "4j", 0, 0.2797, 0.5]], "relaxed_in": "r²SCAN", "starting_structure": "a calculated one from the Alexandria database"}, "values": {"plasma_frequency_eV": 3.85, "rms_fermi_velocity_1e5_m_per_s": 6.85, "resistivity_times_mean_free_path_1e-16_ohm_m2": 24.4, "lowest_plasma_frequency_eV": 2.18, "highest_plasma_frequency_eV": 4.57, "resistivity_times_mean_free_path_along_best_axis_1e-16_ohm_m2": 18.5, "resistivity_times_mean_free_path_along_worst_axis_1e-16_ohm_m2": 58.6}, "ground_state": {"method": "r²SCAN", "program": "dft", "energy_above_hull_meV_per_atom": 82, "magnetic_order": "none"}, "notes_on_the_results": {"notes": ["The plasma frequency is 4.57 eV along c, 4.33 along a and 2.18 along b, with a root mean square of 3.85. On their own k-mesh, these sums have 0.22 states per eV and atom at the Fermi level.", "The resistivity times λ is 18.5 × 10⁻¹⁶ Ω m² along c, 19.3 along a and 58.6 along b, with a harmonic mean of 24.4."]}, "run_times": {"this_property": ["r²SCAN single point with band energies, 11 runs (10 atoms, 240 k-points): from 7 s (bands at 85 k-points) to 39 s (bands at 1,368 k-points) on 16 vCPUs (AMD EPYC), summing to 3.6 min.", "BoltzTraP2, band interpolation and Boltzmann transport, 4 runs (10 atoms, 5 bands): from 3 s (85 irreducible k-points) to 12 s (1,368 irreducible k-points) on 4 vCPUs (AMD EPYC), summing to 21 s.", "BoltzTraP2, band interpolation and Boltzmann transport (10 atoms, 5 bands, 3,565 irreducible k-points): 47 s on 32 vCPUs (AMD EPYC).", "Together these used 84 vCPU-minutes."]}}